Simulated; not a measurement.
{"formula": "SrPt3Au9", "space_group": "C2/m", "property": "plasma frequency and Fermi velocity", "method": {"name": "r²SCAN", "program": "The DFT code and BoltzTraP2 26.3.1", "known_error": "In our tests on 28 metals, its plasma frequencies missed the measured ones by 13% in the median and were mostly too high, most of all in the magnets Fe and FeSn, at 1.7 and 2.6 times the measured."}, "notes": ["BoltzTraP2 interpolated the bands from 5325 irreducible k-points. The sums over the Fermi surface are at 300 K, without spin–orbit coupling. The plasma frequency is Drude's, unscreened. All electrons are taken to have one mean free path λ, which isn't calculated. Correlations that make electrons heavier are left out."], "structure": {"cell": {"a": 5.67, "b": 13.194, "c": 7.06, "beta": 112.36}, "sites": [["Sr", "2a", 0, 0, 0], ["Pt", "2c", 0, 0, 0.5], ["Pt", "4e", 0.25, 0.25, 0], ["Au", "2d", 0, 0.5, 0.5], ["Au", "8j", 0.1104, 0.3898, 0.2189], ["Au", "8j", 0.1529, 0.1724, 0.3403]], "relaxed_in": "r²SCAN", "starting_structure": "a calculated one from the Alexandria database"}, "values": {"plasma_frequency_eV": 4.14, "rms_fermi_velocity_1e5_m_per_s": 6.14, "resistivity_times_mean_free_path_1e-16_ohm_m2": 19.4, "lowest_plasma_frequency_eV": 3.61, "highest_plasma_frequency_eV": 4.52, "resistivity_times_mean_free_path_along_best_axis_1e-16_ohm_m2": 16.8, "resistivity_times_mean_free_path_along_worst_axis_1e-16_ohm_m2": 23.8}, "ground_state": {"method": "r²SCAN", "program": "dft", "energy_above_hull_meV_per_atom": 24, "magnetic_order": "none"}, "notes_on_the_results": {"notes": ["The plasma frequency is 4.52 eV at 17° from the normal to the ab plane, 4.25 along b and 3.61 at 17° from a, with a root mean square of 4.14. On their own k-mesh, these sums have 0.33 states per eV and atom at the Fermi level.", "The resistivity times λ is 16.8 × 10⁻¹⁶ Ω m² at 20° from the normal to the ab plane, 18.9 along b and 23.8 at 20° from a, with a harmonic mean of 19.4."]}, "run_times": {"this_property": ["r²SCAN single point with band energies, 17 runs (13 atoms, 240 k-points): from 18 s (bands at 114 k-points) to 53 s (bands at 761 k-points) on 16 vCPUs, summing to 11 min.", "BoltzTraP2, band interpolation and Boltzmann transport, 4 runs (13 atoms, 6 bands): from 7 s (114 irreducible k-points) to 29 s (1,958 irreducible k-points) on 4 vCPUs (AMD EPYC), summing to 54 s.", "BoltzTraP2, band interpolation and Boltzmann transport (13 atoms, 6 bands, 5,325 irreducible k-points): 69 s on 32 vCPUs (AMD EPYC).", "Together these used 3.6 vCPU-hours."]}}